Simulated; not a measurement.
{"formula": "K3AcSb2Se6", "space_group": "C2/m", "property": "Mössbauer parameters", "of": {"nucleus": "121Sb"}, "method": {"name": "r²SCAN+rVV10", "program": "dft", "known_error": "In our tests its isomer shifts missed 16 measured ones by 0.5 mm/s on average, and its quadrupole couplings missed 83 measured ones of various elements, three of them Sb's, by 10% in the median."}, "notes": ["The parameters are for atoms at rest. Velocities are for the γ ray of 37.13 keV. The coupling is eQVzz, for the ground level's tabulated quadrupole moment Q of −543 mb (Stone, IAEA, INDC(NDS)-0833, 2021).", "The isomer shift is against InSb, from the density at the nucleus by a straight line that is fitted to the measured shifts of 16 sites. In our tests that line put InSb itself at +0.47 mm/s, and not at zero. How well it ranks similar crystals hasn't been tested.", "Spin–orbit coupling is left out, which can move the gradients at and beside Sb. In our tests it moved some heavy elements' by next to nothing, and Bi's in Bi₂Se₃ by over half.", "The remaining notes are on the crystal's structure and ground state.", "The gap in r²SCAN+rVV10 is typically 20 to 30% too narrow, by our tests.", "With spin–orbit coupling a gap in r²SCAN+rVV10 is usually too narrow, so it needn't be nearer the real one than the gap without."], "values": {"sites": {"Sb": {"isomer_shift_mm_per_s": -8.4, "quadrupole_coupling_mm_per_s": 0.49, "Vzz_1e21_V_per_m2": -1.12, "asymmetry": 0.05, "Vzz_axis": "at 56° to its shortest bond (to Se)"}}}, "structure": {"cell": {"a": 7.457, "b": 12.929, "c": 8.015, "beta": 108.19}, "sites": [["K", "2a", 0, 0, 0], ["K", "4g", 0, 0.3359, 0], ["Ac", "2d", 0, 0.5, 0.5], ["Sb", "4h", 0, 0.1673, 0.5], ["Se", "4i", 0.2203, 0, 0.714], ["Se", "8j", 0.2473, 0.324, 0.7139]], "relaxed_in": "r²SCAN+rVV10", "starting_structure": "a calculated one from the Alexandria database"}, "ground_state": {"method": "r²SCAN+rVV10", "program": "dft", "energy_above_hull_meV_per_atom": 25, "magnetic_order": "none"}, "notes_on_the_results": {"notes": ["By Löwdin's projections, Sb's valence shell holds 1.95 s and 2.32 p electrons, of which the p orbital along the axis of Vzz holds 0.79 electrons, and the two across it 0.77 each on average. These counts move charge from anions to cations, so they compare only between sites with like neighbours, and to about 0.03 electron. In our tests an imbalance of under 0.2 electron followed the gradient poorly. In a few test crystals an s electron was worth about −19 mm/s of shift, and a p electron +1."]}, "run_times": {"this_property": ["r²SCAN+rVV10 single point with electric field gradients (12 atoms, 108 k-points): 22 s on 16 vCPUs (Intel Xeon).", "r²SCAN+rVV10 single point (12 atoms, 108 k-points): 37 s on 16 vCPUs (Intel Xeon).", "Together these used 16 vCPU-minutes."]}}